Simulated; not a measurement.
{"formula": "ZrN", "space_group": "Fm-3m", "property": "the elastic constants, and the bulk, shear and Young's moduli", "method": {"name": "small strains, starting from the crystal as relaxed in MS2", "program": "VASP 6.6.1", "run_in": "MS2", "as_run": ["VASP strained the relaxed crystal, in MS2."], "in_general": "The cell is strained slightly along each independent direction, its atoms are relaxed, and the elastic constants are read from the stresses, in the ground state's own method and magnetic order. The moduli are Hill's means for a dense polycrystal at 0 K. They say how a perfect crystal gives at first, and nothing of when it yields or breaks. Our DFT code, VASP or ABINIT gives the forces and stresses, and our own scripts fit the constants to them. Outside our DFT code they also relax the atoms, and they correct VASP's stress for its cutoff."}, "notes": ["VASP strained the relaxed crystal, in MS2."], "structure": {"cell": {"a": 4.573}, "sites": [["Zr", "4a", 0, 0, 0], ["N", "4b", 0.5, 0.5, 0.5]], "relaxed_in": "MS2", "starting_structure": "a measured one from the Crystallography Open Database"}, "values": {"bulk_modulus_in_GPa": 266, "shear_modulus_in_GPa": 157, "Young's_modulus_in_GPa": 394}, "notes_on_the_results": {"notes": ["Elastic constants in GPa (atoms relaxed under strains of about 2%): C₁₁ = 569, C₁₂ = 115, C₄₄ = 123.", "A polycrystal, by Hill's mean: bulk modulus 266 GPa, shear modulus 157 GPa, Young's modulus 394 GPa, Poisson's ratio 0.25."]}, "run_times": {"this_calculation": ["The learned potential PET-OMat, finite-difference Hessian to precondition DFT's relaxation, 2 runs (2 atoms): 1 s each on 4 vCPUs (AMD EPYC).", "VASP, MS2 relaxation in a fixed cell for the elastic constants, 2 runs (2 atoms, 25×25×25 k-mesh, 1 step): 1.8 to 2.5 min each on 16 vCPUs (AMD EPYC).", "Together these used 69 vCPU-minutes."]}}